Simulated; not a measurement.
{"formula": "Cr3C2", "space_group": "Pnma", "property": "relaxed structure and ground state", "method": {"name": "rVV10", "program": "VASP 6.6.1", "in_general": "The crystal is relaxed with density functional theory in VASP, a plane-wave PAW code, using rVV10, a nonlocal van der Waals functional, with spin. DFT starts from a learned potential's guess (PET-MAD or PET-OMat) where that lies near the starting structure, and from the starting structure too where the guess goes far. A few collinear magnetic orders are tried wherever a moment survives, and the relaxation keeps the starting symmetry unless such an order lowers it. All this is at 0 K, for perfectly ordered crystals, without zero-point energy, spin–orbit coupling or a Hubbard U. VASP gives the energies, forces and stresses, and our own optimiser moves the atoms and the cell, with the stress corrected for the finite cutoff."}, "structure": {"cell": {"a": 5.517, "b": 2.805, "c": 11.53}, "sites": [["Cr", "4c", 0.0164, 0.25, 0.097], ["Cr", "4c", 0.1849, 0.25, 0.7268], ["Cr", "4c", 0.3667, 0.25, 0.9315], ["C", "4c", 0.0989, 0.25, 0.2971], ["C", "4c", 0.2372, 0.25, 0.5488]], "relaxed_in": "rVV10", "starting_structure": "a measured one from the Crystallography Open Database", "before_relaxation": {"space_group": "Pnma", "cell": {"a": 5.533, "b": 2.829, "c": 11.472}, "sites": [["Cr", "4c", 0.0163, 0.25, 0.0983], ["Cr", "4c", 0.1808, 0.25, 0.7265], ["Cr", "4c", 0.3691, 0.25, 0.9313], ["C", "4c", 0.0993, 0.25, 0.2939], ["C", "4c", 0.2404, 0.25, 0.5469]]}}, "values": {"volume_Å3_per_atom": 8.92, "density_g_per_cm3": 6.7, "formation_energy_eV_per_atom": -0.031, "band_gap_eV": 0.0, "magnetic_order": "none"}, "measured": ["Measured at an unlisted temperature: a = 5.533 Å, b = 2.829 Å and c = 11.472 Å (Acta Chemica Scandinavica, 1969; COD 9009906). The relaxed volume is 0.6% smaller. In the measured cell, the relaxed fractional coordinates put every atom within 0.04 Å of its measured place."], "notes_on_the_results": {"notes": ["Relaxed Cr₃C₂: space group Pnma, 20 atoms in the primitive cell, 8.92 Å³ per atom, 6.70 g/cm³", "Neighbours: Cr1 has 5 C (2 at 2.03 and 3 at 2.28 to 2.61 Å, the nearest two 87° apart) and 11 Cr at 2.56 to 2.81 Å. Cr2 has 5 C (2 at 2.01, 1 at 2.07 and 2 at 2.12 Å) and 10 Cr at 2.53 to 2.81 Å. Cr3 has 5 C (2 at 2.03, 1 at 2.06 and 2 at 2.10 Å) and 9 Cr at 2.53 to 2.81 Å. C1 has 8 Cr at 2.01 to 2.61 Å. C2 has 7 Cr at 2.03 to 2.28 Å.", "Formation energy: −0.031 eV per atom, from antiferromagnetic bcc Cr (space group Im-3m) and graphite (space group P6_3/mmc).", "Magnetism: no moments. No lower state came from starting with parallel or opposed spins.", "Band gap (rVV10): none, so it is a metal. The density of states at the Fermi level, averaged over about 0.1 eV, is 0.79 per eV per atom."]}, "run_times": {"this_calculation": ["VASP, rVV10 single point, 32 runs: from 2.1 min (20 atoms, 128 k-points, light settings) to 38 min (40 atoms, 80 k-points, spin-polarised, light settings) on 32 vCPUs, summing to 4.0 h.", "The learned potential PET-OMat, finite-difference Hessian to precondition DFT's relaxation, 4 runs (20 atoms): 9 to 11 s each on 4 vCPUs (Intel Xeon), summing to 39 s.", "VASP, rVV10 relaxation, 4 runs (20 atoms): from 9.2 min (112 k-points, 5 steps) to 44 min (96 k-points, spin-polarised, 10 steps) on 32 vCPUs, summing to 94 min.", "VASP, rVV10 single point with band energies (20 atoms, 252 k-points, bands at 150 k-points): 9.2 min on 32 vCPUs (Intel Xeon).", "Together these used 183 vCPU-hours."]}}